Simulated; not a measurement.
{"formula": "Zr2Ti3Si4", "space_group": "P2_1/c", "property": "optical response and colour of a metal", "method": {"name": "r²SCAN", "program": "dft", "known_error": "In our tests on 21 metals, its reflectance near 633 nm missed the measured one by 4 percentage points in the median, but by 19 to 28 in copper, TiN and AuAl₂, and in an earlier test by 38 in VN."}, "notes": ["The spectrum is that of independent particles, without local fields or spin–orbit coupling. The free electrons' damping isn't calculated, but taken as 0.1 eV. The transitions between bands are smeared by 0.1 eV, and their lifetimes, which would smooth peaks and dips, are left out.", "A reflectance is a flat surface's at normal incidence, and the colour is that of its mirror reflection in daylight. They and ε are means over polarisations. The film is free-standing and has that mean ε, and the sunlight is AM1.5G. The sphere is far smaller than the wavelength, and a value for a range is a mean over photon energy.", "The lowest plasmon is taken as the first energy at which ε₁ rises through zero with an ε₂ under 2, or under 5 if that zero is sharp. The strongest peak of energy loss can lie far higher. Over 8 eV ε₁ often grazes zero, so the plasmon can be many eV wide, and another zero could have counted. Its energy hasn't been tested against measurement."], "values": {"unscreened_plasma_energy_of_free_electrons_eV": 2.83, "least_unscreened_plasma_energy_over_polarisations_eV": 2.43, "polarisation_of_plasmon_and_onset": "in the direction in which the crystal conducts best", "lowest_plasmon_eV": 18.12, "interband_onset_eV": null, "reflectance_percent": {"450 nm": 45, "550 nm": 49, "633 nm": 50, "650 nm": 49}, "permittivity_at_633_nm": {"ε1": 5.2, "ε2": 19}, "interband_ε2": {"0.5 eV": 58, "0.75 eV": 32, "1 eV": 25, "1.25 eV": 22, "1.5 eV": 21, "2 eV": 19, "3 eV": 13, "5 eV": 10}, "colour_CIELAB": {"L*": 75, "a*": 0, "b*": 4, "C*": 4}, "sunlight_absorbed_by_an_opaque_piece_percent": 48, "daylight_through_a_10_nm_film_percent": 26, "width_of_hyperbolic_range_eV": 0.0, "absorption_of_a_small_sphere_in_water_um2_per_um3": {"400 to 700 nm": 14, "700 to 1350 nm": 5.8}, "mean_interband_ε2_from_800_to_2500_nm": 29}, "structure": {"cell": {"a": 6.823, "b": 6.817, "c": 6.637, "beta": 109}, "sites": [["Zr", "4e", 0.3081, 0.1722, 0.4346], ["Ti", "2a", 0, 0, 0], ["Ti", "4e", 0.2483, 0.677, 0.2539], ["Si", "4e", 0.0065, 0.1252, 0.6302], ["Si", "4e", 0.4214, 0.5359, 0.6402]], "relaxed_in": "r²SCAN", "starting_structure": "a calculated one from the Alexandria database"}, "ground_state": {"method": "r²SCAN", "program": "dft", "energy_above_hull_meV_per_atom": 0, "magnetic_order": "none"}, "notes_on_the_results": {"notes": ["The free electrons' plasma energy is 2.83 eV (3.2 at 10° from a, 2.7 along b and 2.4 nearly perpendicular to the ab plane). The plasmon is given for light polarised in the direction in which the crystal conducts best. That polarisation's ε₁ first rises through zero at 1.12 eV, but with an ε₂ of 21 that is too damped to count as a plasmon. The lowest zero that is sharp, or has little loss, is the plasmon at 18.12 eV.", "For light polarised in the direction in which the crystal conducts best, the ε₂ of the transitions between bands is already over 1 at 0.3 eV, the lowest energy that is looked at, so no onset is given. A clear window, in which it stays under 1 just above the plasmon, is looked for only where the plasmon lies under 5 eV.", "At 633 nm, depending on the polarisation, the reflectance runs from 49 to 51%, a contrast of 2 points.", "The absorption of a small sphere of it in water has no strong, clear peak between 0.5 and 5 eV, but rises to 41 μm² per μm³ by 5 eV. The sphere's plasmon needs ε₁ near −3.5 and a small ε₂.", "From 5.98 eV to 6.76 eV, ε₁ is negative for one polarisation and positive for another, and that is the widest of several such stretches. But to count as hyperbolic it has to be larger in size than ε₂ in both, and no such range is 0.05 eV wide. Within that stretch it comes nearest at 6.35 eV, where ε is −0.97 + 10i perpendicular to the bc plane and 1.1 + 11i along c."]}, "run_times": {"this_property": ["r²SCAN single point with independent-particle optics (18 atoms, 240 k-points, 120-point k-mesh for the optics, 216 bands, k·p interpolation between the k-points): 52 s on 16 vCPUs (AMD EPYC)."]}}